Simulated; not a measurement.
{"step": "COH* → OH* + C*", "covered_by": "O*, 10 in the cell, or 9.8 a nm²", "face": "Ru(0001)", "about": "Part of a network of reactions for the thermal atomic layer deposition of Ru on itself. The slab was cut from the crystal at rev-vdW-DF2's lattice (a = 2.711, c = 4.276 Å), and is 6.4 Å thick, with its lowest 50% of atoms held. In rev-vdW-DF2's tests of this slab with Cl, CO and an adatom, a finer k-mesh than the energies' moved an energy of adsorption by up to 0.01 eV (0.5%), a wider cell (where the site was the same) by 0.01 eV (0.6%), and more held layers by 0.07 eV (3.3%), where the percentages are of those energies' mean size.", "method": "Plane-wave PAW DFT in our DFT code. rev-vdW-DF2 made the structures and vibrations, from starts that learned potentials proposed, and r²SCAN+rVV10, optB88-vdW and RPBE are single points on those structures. optB88-vdW is close kin to rev-vdW-DF2, so their agreement shows little. RPBE has no dispersion, so it binds large fragments too weakly, to the slab and to each other. A star marks what is adsorbed. Energies are electronic, with no zero-point energy unless they say so. PET-MAD ran with D3 dispersion. The slab is Ru64, with its lowest 32 atoms held, in a cell of 1.02 nm² by 22.5 Å, with a dipole correction. Its k-mesh is 2×2 shifted for structures and 3×3 shifted for energies, which are extrapolated from a Gaussian smearing of 0.2 eV. Each energy had a search for lower electronic states. rev-vdW-DF2's also tested for a magnet, and the other methods have spin only where it found one. In a bond or a structure the slab's atoms are marked (s) and the layer's (l), and z is from the slab's highest atom under the layer alone. Atoms count as bonded within 1.22 times the sum of their covalent radii plus 0.1 Å, and hollows of different stacking aren't told apart. Wavenumbers are with the slab held still, so by the reduced mass the stretch of a bond to one of its atoms is too low, by up to about half where that atom is much the lighter. The layer is held still too, so the stretch of a heavy atom's bond to one of its light atoms can be several times too low. The layer's copies are spectators, and whatever the equation names is added to them. Every structure has that same count, which stay whole on the slab but are arranged anew, and its energy is taken against the layer alone, as its own search arranged it, which needn't be the lowest way. What is added can squeeze the spectators into the rest of a small cell, which can cost more than on a wide face at this coverage. Only a metal atom that is added, bare or in a complex, may bond to spectators, and not if one of its ligands is their like. Any other bond to one counts as another species, and so as another step. Whether such a layer would form, or last at a process's temperature, isn't tested here. Each reactant and product is at its lowest found, in a cell of its own with the whole layer.", "the_layer_alone_in_rev-vdW-DF2": {"copies_by_their_bonds": {"O to 3 Ru": 10}}, "search": "The learned potential PET-MAD began 18 scans and 40 guesses with the bonds half made, tried tops in 112 further arrangements of the spectators, and refined the lowest. DFT tried 2 of its lowest paths, and a lower one may exist. Moves between sites, of the spectators too, are taken to be faster than the step.", "known_errors": ["Against 15 barriers of small molecules on Ru, Rh, Ir and NiAl, derived from measurements (three are those of functionals that match molecular beams, one of them RPBE), the mean absolute error was 0.41 eV (46% of the mean size) in rev-vdW-DF2, 0.50 (55%) in r²SCAN+rVV10, 0.35 (39%) in optB88-vdW and 0.16 (18%) in RPBE. On average rev-vdW-DF2 put the 7 from the gas 0.56 eV (77%) too low, the 5 splittings on the surface 0.29 eV (31%) too low and the 3 recombinations 0.28 eV (22%) too high. In rev-vdW-DF2, 29 differences between them of over 0.2 eV (0.87 on average) were 58% off, and 86% had the right sign. So rev-vdW-DF2 missed our pass mark (0.2 eV and 25%, with differences under 50% off and 85% right in sign). RPBE met it. Trends between faces are barely tested. No measured case had a halogen, a precursor or a large ligand, or was on Mo or a silicide.", "That check is of clean faces. Among spectators only two values were checked, water's binding among O on Ru and CO's barrier to burning among O on Rh (with 0.44 of a layer, against the measured 0.5), and the mean absolute error was 0.18 eV (20% of the mean size) in rev-vdW-DF2, 0.33 (37%) in r²SCAN+rVV10, 0.18 (21%) in optB88-vdW and 0.27 (30%) in RPBE. These are too few for a pass.", "A lower arrangement may exist. A fragment that is no step's reactant has seldom had such a start.", "Of 161 random states and tops on covered faces, a search twice as long from another seed found one lower by over 0.1 eV for 29 (18%), by 1.12 eV at most, and only a higher one for 25. It found one for 1 of the 2 that had none.", "In 14 random cases with no spin in the narrower cells, VASP's r²SCAN+rVV10 gave the saddles' heights over their two ends within 0.008 eV of this program's on average (1.0% of their mean size), and 0.04 eV at worst."], "outcome": "The top is a saddle that was converged on DFT's forces, with a negative curvature along its mode. DFT relaxations from its two sides gave the structures before and after it. Those could stop at 0.05 eV/Å, so either may be a shelf and no true minimum.", "top_above_the_reactants_eV": {"covered": {"rev-vdW-DF2": 2.22, "r²SCAN+rVV10": 2.19, "optB88-vdW": 2.22, "RPBE": 2.36, "range": "0.17 eV, 8% of their mean size (0.03 eV without RPBE)"}, "clean": {"rev-vdW-DF2": 1.15, "r²SCAN+rVV10": 1.13, "optB88-vdW": 1.13, "RPBE": 1.24}}, "top_above_the_products_eV": {"covered": {"rev-vdW-DF2": 1.14, "r²SCAN+rVV10": 1.25, "optB88-vdW": 1.1, "RPBE": 1.07, "range": "0.18 eV, 16% of their mean size (0.15 eV without RPBE)"}, "clean": {"rev-vdW-DF2": 1.41, "r²SCAN+rVV10": 1.58, "optB88-vdW": 1.4, "RPBE": 1.25}}, "reaction_energy_eV": {"covered": {"rev-vdW-DF2": 1.08, "r²SCAN+rVV10": 0.94, "optB88-vdW": 1.12, "RPBE": 1.29, "range": "0.35 eV, 32% of their mean size (0.18 eV without RPBE)", "signs": "agree"}, "clean": {"rev-vdW-DF2": -0.27, "r²SCAN+rVV10": -0.45, "optB88-vdW": -0.27, "RPBE": -0.01}}, "rise_of_the_top_from_the_clean_face_eV": {"rev-vdW-DF2": 1.51, "r²SCAN+rVV10": 1.51, "optB88-vdW": 1.53, "RPBE": 1.67, "range": "0.16 eV, 10% of their mean size (0.02 eV without RPBE)", "signs": "agree"}, "rates": {"about": "By transition-state theory, at kT/h over the highest in free energy of the top and the two sides, with no tunnelling, diffusion or count of equivalent paths. Where two fragments meet, a constant is per site, and is to be multiplied by both coverages. The adsorbate's atoms vibrate harmonically on a rigid slab, with imaginary modes and those under 50 cm⁻¹ raised to that, which understates the entropy of what is loosely bound. They leave out the layer's own vibrations and the entropy of its arrangements.", "°C": [200, 300, 400], "forward": {"rev-vdW-DF2_zero_point_change_to_the_top_eV": -0.08, "rev-vdW-DF2_prefactor_over_the_top_at_300_°C_per_s": "8.5e+12", "log10_rate_constant_per_s": {"rev-vdW-DF2": [-9.9, -5.9, -3.0], "r²SCAN+rVV10": [-9.7, -5.7, -2.9], "optB88-vdW": [-9.9, -5.9, -3.0], "RPBE": [-11.4, -7.1, -4.1], "range": [1.7, 1.4, 1.2], "range_without_RPBE": [0.2, 0.2, 0.1]}}, "backward": {"rev-vdW-DF2_zero_point_change_to_the_top_eV": -0.02, "rev-vdW-DF2_prefactor_over_the_top_at_300_°C_per_s": "1.3e+13", "log10_rate_constant_per_s": {"rev-vdW-DF2": [1.2, 3.3, 4.8], "r²SCAN+rVV10": [0.0, 2.3, 4.0], "optB88-vdW": [1.6, 3.7, 5.1], "RPBE": [2.0, 3.9, 5.3], "range": [2.0, 1.6, 1.3], "range_without_RPBE": [1.6, 1.4, 1.1]}}}, "in_rev-vdW-DF2": {"apart": {"COH*": "C to 3 Ru", "C*": "C to 3 Ru", "OH*": "O to 3 Ru"}, "along_the_path": {"before": {"eV_against_the_top_on_the_structures_mesh": -1.97, "parting_C1–O2_Å": 1.32, "bonded": "C to 3 Ru"}, "top": {"eV_against_the_top_on_the_structures_mesh": 0.0, "parting_C1–O2_Å": 2.42, "bonded": "C to 3 Ru; O to 1 Ru"}, "after": {"eV_against_the_top_on_the_structures_mesh": -0.41, "parting_C1–O2_Å": 2.96, "bonded": "C to 3 Ru; O to 2 Ru"}}, "at_the_top": {"bonds_to_the_slab_Å": {"C1–Ru(s)": [1.85, 1.86, 2.06], "O2–Ru(s)": [2.02]}, "own_bonds_Å": {"O2–H3": 0.98}, "bader_charge_e": -0.79, "bader_charges_e": {"C1": -0.42, "O2": -0.93, "H3": 0.55}, "work_function_eV": {"the_layer_alone": 6.38, "with_it": 6.39}, "wavenumbers_cm-1": "144i 132 196 320 472 585 600 823 3601", "to_the_nearest_spectators_Å": ["H3–O(l) 2.45", "O2–O(l) 2.92", "C1–O(l) 3.08"], "structure_Å": "C1 0.00 0.00 1.08; O2 -0.05 -2.26 1.94; H3 0.82 -2.16 2.37; Ru(s) 0.01 -1.75 -0.01; Ru(s) -1.38 0.62 0.02; Ru(s) 1.39 0.62 0.01; O(l) 2.70 -3.24 1.21; O(l) -2.70 -3.24 1.19; O(l) -2.75 1.39 1.23"}}, "run_times": ["a search for a fragment's layers with the learned potential PET-MAD (82 atoms): 707 s on 16 vCPUs (AMD EPYC).", "anneals by molecular dynamics, and relaxations with a learned potential, and not DFT (74 atoms): 107 s on one shared H100.", "relaxations with a learned potential, and not DFT (74 atoms): 1 s on one shared H100.", "rev-vdW-DF2 relaxation of a slab in our DFT code, 4 runs (74 atoms): 36 to 42 s each on 16 vCPUs (AMD EPYC).", "rev-vdW-DF2 single point on a slab in our DFT code, with a search for lower electronic states, 3 runs (74 to 77 atoms): 18 to 290 s each on 16 vCPUs (AMD EPYC).", "a search for a fragment's poses with the learned potential PET-MAD (67 atoms): 118 s on 16 vCPUs (AMD EPYC).", "a search for a step's saddles with the learned potential PET-MAD, 2 runs (67 to 77 atoms): 505 to 1,018 s each on 16 vCPUs (AMD EPYC).", "a search for a fragment's poses among spectators with the learned potential PET-MAD (77 atoms): 130 s on 16 vCPUs (Intel Xeon).", "rev-vdW-DF2 search for a saddle and its ends in our DFT code, with the learned potential PET-MAD choosing the steps (77 atoms): 1,813 s on 16 vCPUs (Intel Xeon).", "r²SCAN+rVV10 single point on a slab in our DFT code, with a search for lower electronic states, 2 runs (74 to 77 atoms): 125 to 448 s each on 16 vCPUs (AMD EPYC, Intel Xeon).", "optB88-vdW single point on a slab in our DFT code, with a search for lower electronic states, 2 runs (74 to 77 atoms): 40 to 45 s each on 16 vCPUs (AMD EPYC).", "RPBE single point on a slab in our DFT code, with a search for lower electronic states, 2 runs (74 to 77 atoms): 33 to 158 s each on 16 vCPUs (AMD EPYC, Intel Xeon).", "rev-vdW-DF2 force constants of an adsorbate by finite differences in our DFT code (77 atoms): 266 s on 16 vCPUs (AMD EPYC)."]}